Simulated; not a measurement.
{"conductor": "CuAl2 (θ phase)", "boundary": "(112)[1-10] symmetric tilt boundary", "disorientation_deg": 59, "guest": "Mo in place of Cu", "series": ["The resistance that guests add to the (112)[1-10] symmetric tilt boundary of CuAl2 (θ phase)", "The resistance that Mo adds to conductors' grain boundaries"], "method": "Landauer transmission at zero bias between two semi-infinite perfect crystals, from plane-wave PAW DFT in our DFT code, in r²SCAN, PBEsol and LAK (the meta-GGA of Lebeda, Aschebrock and Kümmel), all on one structure. The junction's potential comes from a slab of 275 atoms, with about 15 Å or more of each crystal, k-points that span 38 Å or more, a Gaussian smearing of 0.1 eV and no search for lower electronic states. Each crystal's potential comes from a bulk run of its own. The plane waves fade out smoothly around 450 eV in r²SCAN, 360 eV in PBEsol and 570 eV in LAK. The conductance per area, G, is averaged over the electrons' energies at 300 K, with the atoms at rest, and is summed over 391 inequivalent k-points in r²SCAN, which the program refined. With G₁ and G₂ the perfect crystals' ballistic conductances, the specific resistance is 1/G − (1/G₁ + 1/G₂)/2, a formula that takes the arriving electrons' directions to be randomised. 1 fΩ m² is 10⁻¹⁵ Ω m². Those sizes and methods are of the cell with 1.21 guests per nm². The clean boundary has the same cutoffs, in its own repeat.", "structure_found_by": "The clean boundary is flat, ordered and at 0 K. 14,672 trials on interatomic potentials, ranked by the learned potential PET-MAD, proposed its forms, at the crystal's own composition. r²SCAN relaxed the best in a periodic bicrystal, whose boundaries are about 12 Å apart, and this is the lowest that ended soundly, or the simplest that ties with it. It was then set between two perfect crystals at r²SCAN's lattice, which were held at the offset of that bicrystal's grains, and r²SCAN relaxed the 18 Å between them again, in a slab with about 7 Å or more of each. At 1.21 guests per nm², a learned potential proposed the guest's sites, r²SCAN relaxed 9 of them, and the lowest sound one was taken. Every cell was relaxed as a bicrystal with guests at one of its two boundaries, whose grains could part and slide, and then between perfect crystals as the clean one was. The guests are an ordered array, and not a random one. The dilute guest had no moment over 0.1 μB, so no cell has spin.", "tests": "On 15 ordered grain boundaries in 11 conductors, 25 Å of each crystal in the slab changed the resistance by at most 0.5%. Relaxing a region about 10 Å thicker around each of those boundaries changed its resistance by at most 2%. As a second code, SIESTA with TBtrans repeated 200 of our smaller ordered boundaries in PBEsol, on the same structures and by the same formula. Of those, 95 had a guest, and 183 were drawn at random. It gave no result on 2 more. Our DFT code's whole resistance differed from SIESTA's by a median 1.3%, and by at most 20%. In seven null tests, in which the guest was the host's own atom in a shaken supercell, the resistance came within 1.5% of the clean boundary's, and our margin for a real change is twice that. Without the refined run, what the guests add in the main method moved by a median 0.2% of the clean boundary's resistance, and by at most 3%, in 51 cells of 19 cases. A null test at copper's coherent twin was then 3.6% off, so without that run the margin is 7% at a boundary that reflects under a tenth.", "lab_check": "We found no usable measurement of what a known amount of an impurity adds to a boundary's resistance. On elemental metals' clean boundaries this method missed its lab check, as in earlier studies, since real polycrystals resisted up to several times as much.", "doubts": ["Some of these results are doubtful; see the notes after them."], "the_dilute_site": {"about": "In r²SCAN, PBEsol and RPBE, on r²SCAN's structures, scaled to each method's lattice, at a fixed length and at 0 K. A negative energy favours the boundary over the guest's lowest such site in the bulk. In 20 tests, twice the area moved such an energy by about 0.04 eV on average (3 to 6% of the mean size), and by 0.2 eV at most. The lab check above isn't of these energies.", "sort": "in place of Cu", "distance_from_the_boundary's_plane_A": 0.02, "segregation_energy_eV": {"r²SCAN": -1.16, "PBEsol": -0.96, "RPBE": -0.84}}, "by_coverage": [{"guests_per_nm2": 1.21, "guests'_spacing_along_their_rows_and_between_those_A": [9.8, 8.5], "doubts": ["Some of these results are doubtful; see the notes after them."], "results": {"r²SCAN": {"specific_resistance_fOhm_m2": 0.91, "conductance_per_fOhm_m2": 0.5219, "perfect_crystal's_ballistic_conductance_per_fOhm_m2": 0.994, "percent_of_channels_reflected": 47.5, "program's_estimate_of_the_k_sum's_error_in_the_conductance_percent": 0.9}, "PBEsol": {"specific_resistance_fOhm_m2": 0.841, "conductance_per_fOhm_m2": 0.5514, "perfect_crystal's_ballistic_conductance_per_fOhm_m2": 1.03, "percent_of_channels_reflected": 46.4, "program's_estimate_of_the_k_sum's_error_in_the_conductance_percent": 0.8}, "LAK": {"specific_resistance_fOhm_m2": 0.936, "conductance_per_fOhm_m2": 0.5097, "perfect_crystal's_ballistic_conductance_per_fOhm_m2": 0.975, "percent_of_channels_reflected": 47.7, "program's_estimate_of_the_k_sum's_error_in_the_conductance_percent": 0.9}}, "clean_boundary's_specific_resistance_fOhm_m2": {"r²SCAN": 0.588, "PBEsol": 0.516, "LAK": 0.612}, "added_resistance_fOhm_m2": {"r²SCAN": 0.322, "PBEsol": 0.325, "LAK": 0.323}, "added_as_percent_of_the_clean": {"r²SCAN": 55, "PBEsol": 63, "LAK": 53}, "agreement": "All 3 methods with a value have it raise the resistance, by 53% to 63%.", "in_r²SCAN": {"guest's_neighbours_within_1.25_times_its_shortest_bonds_A": {"Al": [2.55, 2.65, 2.65, 2.67, 2.67, 2.72, 2.75, 2.88, 2.92], "Cu": [2.67, 3.0, 3.02]}, "widening_over_the_clean_boundary_A": 0.05, "grains'_slide_from_the_start_A": 0.15, "largest_change_in_a_distance_under_3.5_A_from_the_start_A": 0.09, "guest's_Bader_charge_e": "left out, as the program doubted its basins"}, "notes_on_the_results": {"doubts": ["In r²SCAN and PBEsol and LAK this cell or the clean one lacks the second, refined self-consistent run, so their difference is less sure."]}}], "the_boundary": {"about": "In r²SCAN, for the clean boundary in the periodic bicrystal. A bond joins unlike atoms within 3.2 Å. An atom is disturbed if its neighbours lie, as a root mean square, over a tenth of the shortest bond from their places in either grain. So small an energy is sensitive to the k-points. ", "lattice_constants_A": [6.001, 6.001, 4.8], "energy_J_m2": 0.232, "excess_volume_A3_per_A2": 0.06, "repeat's_area_A2": 82.8, "the_boundary's_plane_is": "no mirror or glide plane", "disturbed_atoms_per_nm2": 41.1, "net_bonds_missing_per_nm2": -7.3, "shortest_distances_A": {"bicrystal": {"Al–Al": 2.61, "Al–Cu": 2.39, "Cu–Cu": 2.39}, "bulk": {"Al–Al": 2.7, "Al–Cu": 2.56, "Cu–Cu": 2.4}}}, "structure_at_1.21_guests_per_nm2": {"guest's_place_among_the_atoms_between_counted_from_0": 50, "repeat_in_the_plane_A": [[8.4873, 4.8752, 0.0], [0.0, 9.7504, 0.0]], "lower_crystal": {"fills_the_heights_below_A": 3.462, "vectors_A": [[0.0, 4.8752, 0.0], [-8.4873, 0.0, 0.0], [4.2436, -1.1814, 2.089]], "atoms_A": [["Cu", 3.226, 4.829, 5.884], ["Cu", 3.226, 3.648, 7.973], ["Al", 1.104, 8.443, 6.549], ["Al", 5.348, 4.909, 7.307], ["Al", 3.996, 7.267, 5.884], ["Al", 2.456, 6.086, 7.973]]}, "atoms_between_A": [["Cu", 3.226, 10.89, 3.79], ["Al", 2.464, 3.579, 3.791], ["Cu", 3.228, 6.012, 3.792], ["Al", 2.459, 8.447, 3.785], ["Cu", 7.469, 10.896, 3.781], ["Al", 8.241, 13.334, 3.775], ["Cu", 7.475, 6.021, 3.776], ["Al", 8.246, 8.46, 3.77], ["Al", 5.35, 4.758, 4.454], ["Al", 5.341, 9.631, 4.449], ["Al", 1.114, 6.11, 5.208], ["Al", 1.108, 1.236, 5.215], ["Cu", 7.472, 9.742, 5.853], ["Al", 6.697, 12.171, 5.868], ["Cu", 7.466, 4.851, 5.851], ["Al", 6.704, 7.294, 5.847], ["Cu", 3.234, 4.837, 5.894], ["Al", 3.982, 7.273, 5.89], ["Cu", 3.218, 9.702, 5.874], ["Al", 3.987, 2.395, 5.887], ["Al", 1.09, 8.46, 6.517], ["Al", 1.116, 3.592, 6.515], ["Al", 5.323, 9.807, 7.271], ["Al", 5.359, 4.922, 7.298], ["Al", 8.278, 6.158, 7.889], ["Cu", 7.476, 8.563, 7.905], ["Cu", 7.488, 13.411, 7.949], ["Al", 2.431, 10.972, 7.941], ["Al", 8.253, 11.034, 7.961], ["Cu", 3.187, 8.513, 7.98], ["Al", 2.439, 6.08, 7.984], ["Cu", 3.226, 3.645, 8.004], ["Al", 5.33, 7.283, 8.59], ["Al", 5.343, 12.148, 8.599], ["Al", 1.1, 3.831, 9.363], ["Al", 1.074, 8.655, 9.385], ["Al", 6.67, 9.842, 9.841], ["Al", 6.841, 5.026, 9.87], ["Al", 4.018, 4.832, 10.042], ["Cu", 7.474, 7.432, 10.045], ["Al", 3.814, 9.693, 10.056], ["Cu", 3.156, 2.381, 10.107], ["Cu", 3.176, 7.254, 10.11], ["Cu", 7.355, 12.225, 10.208], ["Al", 1.049, 6.209, 11.015], ["Al", 1.081, 1.398, 11.059], ["Al", 5.393, 6.821, 11.306], ["Al", 5.176, 11.505, 11.4], ["Al", 8.387, 8.734, 11.882], ["Al", 8.434, 13.654, 11.91], ["Mo", 5.793, 4.241, 12.063], ["Cu", 5.912, 9.174, 12.12], ["Cu", 3.26, 5.863, 12.315], ["Al", 3.07, 8.319, 12.311], ["Al", 3.072, 3.25, 12.411], ["Al", 7.32, 11.164, 12.971], ["Al", 7.262, 6.112, 13.265], ["Cu", 0.925, 2.455, 13.609], ["Cu", 0.992, 7.332, 13.626], ["Cu", 5.083, 7.343, 13.715], ["Cu", 5.072, 12.152, 13.861], ["Al", 1.536, 4.925, 13.885], ["Al", 1.622, 9.841, 13.886], ["Al", 4.337, 9.859, 14.016], ["Al", 4.391, 4.899, 14.21], ["Al", 7.184, 8.658, 14.482], ["Al", 7.158, 13.454, 14.536], ["Al", 3.002, 7.23, 15.187], ["Al", 2.955, 2.381, 15.208], ["Cu", 0.845, 8.48, 15.851], ["Al", 0.1, 6.095, 15.865], ["Cu", 0.825, 3.617, 15.878], ["Al", 0.095, 1.209, 15.881], ["Cu", 5.083, 8.491, 15.939], ["Al", 5.911, 10.959, 15.979], ["Al", 5.921, 6.129, 16.048], ["Cu", 5.104, 3.577, 16.06], ["Al", 2.961, 9.774, 16.592], ["Al", 2.962, 4.914, 16.617], ["Al", 7.212, 8.425, 17.345], ["Al", 7.234, 13.284, 17.378], ["Cu", 0.843, 9.678, 17.978], ["Al", 1.59, 7.236, 17.988], ["Cu", 0.84, 4.793, 17.997], ["Al", 1.6, 2.362, 17.991], ["Al", 4.295, 7.249, 18.032], ["Cu", 5.089, 9.68, 18.03], ["Cu", 5.079, 4.809, 18.077], ["Al", 4.294, 12.104, 18.069], ["Al", 7.207, 10.936, 18.676], ["Al", 7.206, 6.066, 18.692], ["Al", 2.948, 4.711, 19.456], ["Al", 2.953, 9.591, 19.425], ["Cu", 5.072, 5.984, 20.124], ["Al", 5.861, 3.537, 20.139], ["Cu", 5.084, 10.844, 20.115], ["Al", 5.85, 8.407, 20.116], ["Cu", 0.832, 5.968, 20.094], ["Al", 0.067, 3.525, 20.098], ["Cu", 0.832, 1.089, 20.096], ["Al", 0.074, 8.408, 20.094], ["Al", 2.952, 2.33, 20.793], ["Al", 2.949, 7.231, 20.793]], "upper_crystal": {"fills_the_heights_above_A": 21.149, "vectors_A": [[0.0, -4.8752, 0.0], [8.4873, 0.0, 0.0], [-4.2436, 1.1814, 2.089]], "atoms_A": [["Cu", 5.075, 14.532, 18.015], ["Cu", 5.075, 15.713, 20.104], ["Al", 7.196, 10.918, 18.681], ["Al", 2.953, 14.452, 19.439], ["Al", 4.304, 12.094, 18.015], ["Al", 5.845, 13.275, 20.104]]}}, "notes_on_the_results": {"doubts": ["Its disturbed atoms lie in separate layers, or spread over more than 9 Å, so it may include a fault beside the named boundary, and its values are those of the whole.", "Few or none of the search's random starts led straight to this form, so a lower one may well exist."]}, "run_times": ["r²SCAN relaxation between two leads, in our DFT code (179 atoms): 13 s on one H200.", "r²SCAN relaxation of a bicrystal and its third vector, in our DFT code, 2 runs (138 atoms): 86 to 98 s each on 32 vCPUs (AMD EPYC 9755, Intel Xeon).", "r²SCAN relaxation between two leads, in our DFT code (179 atoms): 18 s on one H100.", "r²SCAN transmission in our DFT code, 2 runs (275 atoms): 4,942 to 11,443 s each on 32 vCPUs (AMD EPYC 9755, Intel Xeon).", "PBEsol transmission in our DFT code (275 atoms): 2,161 s on 32 vCPUs (AMD EPYC).", "LAK transmission in our DFT code (275 atoms): 16,184 s on 32 vCPUs (AMD EPYC).", "PBEsol transmission in our DFT code (275 atoms): 301 s on one H100.", "LAK transmission in our DFT code (275 atoms): 427 s on one H100."]}